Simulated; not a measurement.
{"formula": "Na2PbPuI8", "space_group": "P2/m", "property": "relaxed structure and formation energy", "method": {"name": "r²SCAN+U (U = 1 eV on Pu)", "program": "dft", "known_error": "On 18 oxides and halides of Np and Pu in our tests, each left out of the fit of its elements' energies, it missed measured formation enthalpies by 0.04 eV per atom on average, but, partly against estimated enthalpies, it put some halides 0.05 to 0.27 too low."}, "notes": ["A learned potential took the relaxation's first steps, and DFT finished it. No distortion of lower symmetry was looked for, except any that an order of spins or orbitals brings, so the crystal may be unstable against one.", "The values with spin–orbit coupling rest on a further run, with no atom moved and the spins started along c. All the others leave it out. Without spin–orbit coupling, the formation energy of a compound of Pb or Bi is probably too low.", "The hull is built from a list of measured and predicted phases of these elements, in the same method. Most of those were relaxed by a learned potential and then loosely by DFT, which in a few left the potential's cell as it was.", "The energies of the metals with a U, and of O₂, F₂ and Cl₂, each have a shift that is fitted to measured formation enthalpies.", "The density takes Pu's mass number as 244.", "A label such as I1 counts that element's sites, in the structure's order.", "The formation energy is relative to bcc Na, fcc Pb, Pu's fitted energy and solid I₂.", "Our list of phases has no other structure of this formula, so none was compared.", "The moments on plutonium are the spins alone, without the orbital moment, which opposes the spin and is usually as large or larger. The real moments on plutonium, and their order, may be quite different, or they may vanish. With five 5f electrons plutonium's real moment is about 1 μB at most, and with six it is zero, so a larger spin here doesn't mean a larger real moment.", "Plutonium has no stable isotope, so this crystal is radioactive.", "Its gap is called direct or indirect in the zone of the magnetic cell, which is twice as large as the crystal's primitive cell and folds its bands.", "Its band edges weren't searched for again with spin–orbit coupling, so its gap with that may be too wide. Its two gaps alone don't show whether spin–orbit coupling has inverted the bands.", "The formation energy isn't corrected for spin–orbit coupling.", "Without spin–orbit coupling, the gap in r²SCAN+U of a compound of Pb, Bi or Po can be far wider than the real one, as it is in PbTe and Bi₂Te₃.", "With spin–orbit coupling a gap in r²SCAN+U is usually too narrow, unless the bands are inverted, so it needn't be nearer the real one than the gap without.", "r²SCAN+U can choose the wrong magnetic order, or give one to a crystal that really has none."], "caution": "Some of these results are doubtful; see the notes after them.", "structure": {"cell": {"a": 7.33, "b": 9.273, "c": 7.589, "beta": 92.85}, "sites": [["Na", "2i", 0, 0.243, 0], ["Pb", "1g", 0.5, 0, 0.5], ["Pu", "1h", 0.5, 0.5, 0.5], ["I", "2m", 0.2466, 0, 0.1522], ["I", "2n", 0.2495, 0.5, 0.1729], ["I", "4o", 0.262, 0.2683, 0.6511]], "relaxed_in": "r²SCAN+U (U = 1 eV on Pu)", "before_relaxation": {"source": "a calculated one from the Alexandria database", "space_group": "P2/m", "cell": {"a": 7.334, "b": 9.413, "c": 7.73, "beta": 93.67}, "sites": [["Na", "2i", 0, 0.2451, 0], ["Pb", "1g", 0.5, 0, 0.5], ["Pu", "1h", 0.5, 0.5, 0.5], ["I", "2m", 0.2383, 0, 0.1578], ["I", "2n", 0.2515, 0.5, 0.1737], ["I", "4o", 0.2696, 0.269, 0.6497]]}}, "values": {"formation_energy_eV_per_atom": -1.11, "energy_above_hull_meV_per_atom": 73, "band_gap_eV": 0.2, "gap_is_direct": false, "least_direct_gap_eV": 0.24, "density_g_per_cm3": 4.87, "volume_Å3_per_atom": 42.93, "magnetic_order": "antiferromagnetic", "kind_of_order_is_decided_in_this_method": true, "net_moment_μB_per_formula_unit": 0.0, "band_gap_with_spin_orbit_eV": 0.1, "dimensions_of_bonding": 3, "is_polar": false, "nearest_neighbours_Å": {"Pu–I": 3.01, "Na–I": 3.08, "Pb–I": 3.15}, "neighbours": {"Na": "6 I (2 at 3.08, 2 at 3.24 and 2 at 3.36 Å) [NaI₆ octahedron, angles 85 to 96°]", "Pb": "6 I (2 at 3.15 and 4 at 3.28 Å) [PbI₆ octahedron, angles 81 to 99°]", "Pu": "6 I (2 at 3.01 and 4 at 3.03 Å) [PuI₆ octahedron]", "I1": "2 Na at 3.08 Å and 1 Pb at 3.15 Å", "I2": "1 Pu at 3.01 Å and 2 Na at 3.24 Å", "I3": "1 Pu at 3.03 Å, 1 Pb at 3.28 Å and 1 Na at 3.36 Å"}, "lowest_mixture_of_other_formulas": [{"formula": "NaI", "space_group": "Fm-3m", "share_of_atoms": 0.333, "formation_energy_eV_per_atom": -1.484, "structure_is_from": "the Materials Project"}, {"formula": "PuI3", "space_group": "R-3", "share_of_atoms": 0.333, "formation_energy_eV_per_atom": -1.49, "structure_is_from": "Alexandria"}, {"formula": "PbI2", "space_group": "P6_3mc", "share_of_atoms": 0.25, "formation_energy_eV_per_atom": -0.768, "structure_is_from": "the Materials Project"}, {"formula": "I2", "share_of_atoms": 0.083}], "energy_above_that_mixture_meV_per_atom": 73}, "notes_on_the_results": {"notes": ["Through its 6 I, Na shares edges with 2 Na, and corners with 4 Pb and 4 Pu. Through its 6 I, Pb shares edges with 2 Pu, and corners with 8 Na. Through its 6 I, Pu shares edges with 2 Pb, and corners with 8 Na.", "Occupations of the f shells' natural orbitals, out of 1 for each spin, with U = 1 eV on Pu: Pu, majority 0.99 × 4, 0.37, 0.32, 0.12 and minority 0.08, 0.07 × 2, 0.02 × 3, 0.00. These 5f orbitals are found without spin–orbit coupling, which would mix them, so the real states are combinations of them.", "The electrons with a U may settle in several states, and this is the lowest that a search found in this cell."]}, "run_times": {"relaxation_and_ground_state": ["The learned potential PET-OMat, first guess at the structure, which DFT may not use (12 atoms): 8 s on 4 vCPUs (AMD EPYC).", "r²SCAN+U single point, 9 runs (spin-polarised): from 36 s (12 atoms, 36 k-points, light settings) to 87 s (24 atoms, 6 k-points, light settings) on 4 vCPUs (AMD EPYC), summing to 8.2 min.", "r²SCAN+U single point, 10 runs (spin-polarised): from 15 s (12 atoms, 48 k-points, light settings) to 76 s (12 atoms, 96 k-points) on 16 vCPUs (AMD EPYC), summing to 6.0 min.", "r²SCAN+U search for the lowest filling of the orbitals, 2 runs (spin-polarised, light settings): 47 s (24 atoms, 3 k-points) and 63 s (12 atoms, 6 k-points) on 4 vCPUs (AMD EPYC).", "r²SCAN+U relaxation, 4 runs (spin-polarised): from 78 s (12 atoms, 90 k-points, 2 steps) to 3.3 min (12 atoms, 36 k-points, 12 steps) on 16 vCPUs (AMD EPYC), summing to 8.1 min.", "r²SCAN+U single point with band energies, 3 runs (24 atoms, spin-polarised): from 49 s (16 k-points, bands at 12 k-points) to 3.0 min (45 k-points, bands at 32 k-points) on 16 vCPUs (AMD EPYC), summing to 6.5 min.", "r²SCAN+U+SOC single point with band energies (24 atoms, 16 k-points, bands at 12 k-points): 27 min on 32 vCPUs (AMD EPYC).", "Together these used 21 vCPU-hours."]}}